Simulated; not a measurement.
{"formula": "Ag2ScGaSe4", "space_group": "I-4", "property": "large polarons", "method": {"name": "r²SCAN+rVV10, by Fröhlich's model and Feynman's solution of it, from the band masses, the Born charges and the vibrations at Γ, with the response to a field in r²SCAN", "program": "dft", "known_error": "In our tests on six simple semiconductors and halides, the electrons' coupling lay within 20% of the value that follows from measurements in five (listed by Devreese, arXiv:cond-mat/0004497) and was half of it in CuCl (whose measured phonon we took from memory), and holes, edges of d or f bands and compounds of Pb, Bi or Po weren't tested."}, "notes": ["Spin–orbit coupling is left out. Where an edge is made of the levels of Se, other than s levels, it can change that carrier's mass severalfold, and the other values change with the mass.", "Masses are in electron masses, at the polar phonons' energy from each band edge, and α is the Fröhlich coupling. The model leaves out short-range forces, which can trap a carrier whatever its α.", "Here k is in the reciprocal vectors of the cell that is given.", "The remaining notes are on the crystal's structure and ground state.", "r²SCAN+rVV10 puts Cu's and Ag's filled d levels too high, so such a compound's gap is typically 0.6 to 1.1 eV too narrow, and can close."], "caution": "Some of these results are doubtful; see the notes after them.", "values": {"electron_frohlich_coupling": null, "electron_polaron_binding_meV": null, "electron_polaron_mass_m_e": null, "hole_frohlich_coupling": null, "hole_polaron_binding_meV": null, "hole_polaron_mass_m_e": null, "mean_longitudinal_polar_phonon_meV": null}, "structure": {"cell": {"a": 5.967, "c": 11.615}, "sites": [["Ag", "2a", 0, 0, 0], ["Ag", "2c", 0, 0.5, 0.25], ["Sc", "2b", 0, 0, 0.5], ["Ga", "2d", 0, 0.5, 0.75], ["Se", "8g", 0.2278, 0.263, 0.63]], "relaxed_in": "r²SCAN+rVV10", "starting_structure": "a calculated one from the Alexandria database"}, "ground_state": {"method": "r²SCAN+rVV10", "program": "dft", "energy_above_hull_meV_per_atom": 101, "magnetic_order": "none"}, "notes_on_the_results": {"notes": ["A polar vibration is so soft that the coupling depends on small errors in the forces. The lowest polar one lies at 19 cm⁻¹, and its kinetic energy is 63% Ag and 32% Se. Adding (2.5 meV)² to the square of each vibration's energy changes the coupling by more than our limit of 8%.", "ε∞ is 6.95 and ε₀ is 9.83, and 1/ε∞ − 1/ε₀, as a mean over directions, is 0.0422. The longitudinal polar modes that screen most lie between 9 and 38 meV. One mean stands for them only roughly. Of all this, only ε∞ counts as a value.", "Electrons, at the zone-boundary point k = (0, 0, 1): the conductivity mass is 0.86, and α uses ⟨√m⟩² = 0.90. Summed over the polar modes, α is 0.99, and with a mean phonon of 25 meV the length √(ħ/2mω) is 13.1 Å. The polaron is bound by 24.8 meV, and its mass is 1.0. None of these numbers for the electrons counts as a value, since they rest on that soft vibration, and since in r²SCAN+rVV10 another valley at Γ, or a flat stretch of the band, lies within 0.05 eV of their edge, and the model leaves that out.", "Holes, at a point near k = (0.33, 0.05, 0): the conductivity mass is 2.3, and α uses ⟨√m⟩² = 2.4. Summed over the polar modes, α is 1.61, and with a mean phonon of 25 meV the length √(ħ/2mω) is 8.1 Å. The polaron is bound by 40.8 meV, and its mass is 3.2. Another valley at the zone-boundary point k = (0.5, 0.5, 0), 0.06 eV further from the gap, is left out. None of these numbers for the holes counts as a value, since they rest on that soft vibration.", "The lowest vibration at Γ, at 19 cm⁻¹, is too near zero to tell whether the crystal would distort."]}, "run_times": {"this_property": ["r²SCAN+rVV10 finite-difference Γ-point phonons with their ground state (8 atoms, 75 k-points): 50 s on 16 vCPUs (Intel Xeon).", "r²SCAN DFPT permittivity and Born charges with their ground state (8 atoms, 75 k-points, further k-points of its own for the field's response): 51 s on 16 vCPUs (Intel Xeon).", "r²SCAN+rVV10 single point with band energies, 7 runs (8 atoms, 4×4×4 k-mesh): from 9 s (bands at 1 k-point) to 25 s (bands at 20 k-points) on 4 vCPUs (Intel Xeon), summing to 1.9 min.", "r²SCAN+rVV10 single point with band energies (8 atoms, 4×4×4 k-mesh, bands at 197 k-points): 35 s on 16 vCPUs (Intel Xeon).", "Together these used 44 vCPU-minutes."]}}